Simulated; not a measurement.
{"fragment": "SiBrN(CH3)2", "formula": "SiC2H6NBr", "face": "Mo₅Si₃(110)", "about": "Part of a network of reactions for the thermal atomic layer deposition of Mo5Si3 on itself. The slab was cut from the crystal at rev-vdW-DF2's lattice (a = 9.661, c = 4.905 Å), and is 6.8 Å thick, with its lowest 39% of atoms held and Si outermost. In rev-vdW-DF2 it had the lowest surface energy of 18 endings of 3 low-index faces that aren't polar, each in its smallest cell, at chemical potentials midway between those of the film's equilibria with its two neighbouring solids. In rev-vdW-DF2's tests of this slab with Cl, CO and an adatom, a finer k-mesh than the energies' moved an energy of adsorption by up to 0.01 eV (0.7%), a wider cell (where the site was the same) by 0.010 eV (0.5%), and more held layers by 0.11 eV (5.8%), where the percentages are of those energies' mean size.", "method": "Plane-wave PAW DFT. rev-vdW-DF2 made the structures and vibrations, from starts that learned potentials proposed, and r²SCAN+rVV10, optB88-vdW and RPBE are single points on those structures. optB88-vdW is close kin to rev-vdW-DF2, so their agreement shows little, and RPBE has no dispersion, so it binds large fragments too weakly. A star marks what is adsorbed. Each fragment is alone in its cell on a clean face, where a film that grows is crowded and rough. Energies are electronic, with no zero-point energy unless they say so. The slab is Mo30Si24, with its lowest 21 atoms held, in a cell of 1.01 nm² by 25 Å, with a dipole correction. Its k-mesh is 2×2 shifted for structures and 3×3 for energies, which are extrapolated from a Gaussian smearing of 0.2 eV. Each energy had a search for lower electronic states. rev-vdW-DF2's also tested for a magnet, and the other methods have spin only where it found one. Free molecules and solids were relaxed in rev-vdW-DF2 too, in cells and meshes of their own, and each method has one cutoff for them and the slab. Atoms count as bonded within 1.22 times the sum of their covalent radii plus 0.1 Å, and hollows of different stacking aren't told apart. Wavenumbers are with the slab held still, so by the reduced mass the stretch of a bond to one of its atoms is too low, by up to about half where that atom is much the lighter.", "search": "The learned potential PET-MAD relaxed 112 starts, which were made by docking it at random sites. It then tried 96 changes to the lowest. Another learned potential relaxed 144 more starts. DFT relaxed 5 of the proposed structures.", "known_errors": ["Against 9 binding energies of H, O and small molecules on Ru, Rh and Ir, derived from measurements, the mean absolute error was 0.33 eV (29% of the mean size) in rev-vdW-DF2, 0.49 (43%) in r²SCAN+rVV10, 0.33 (29%) in optB88-vdW and 0.29 (25%) in RPBE. In rev-vdW-DF2, all of them were too strong. RPBE's error is mostly that of NH₃ and two alkanes, which it binds too weakly or not at all. In rev-vdW-DF2, 7 differences between them of over 0.2 eV (0.61 on average) were 25% off, and 100% had the right sign. So rev-vdW-DF2 missed our pass mark (0.2 eV and 25%, with differences under 50% off and 85% right in sign). Trends between faces are barely tested. No measured case had a halogen, a precursor or a large ligand, or was on Mo or a compound.", "A random 75 early fragments were searched again, about three times as hard and from another seed. In rev-vdW-DF2 that found a state over 0.1 eV lower (3% of a mean formation energy) in 6 of them, by at most 0.8 eV. The larger ones among them had had about 50 to 65 starts on PET-MAD, where later ones have 112."], "first_starts_that_became_something_else_on_PET-MAD": {"SiN(CH3)2* + Br*": 15, "N(CH3)2* + Br* + Si*": 4}, "formation_energy_eV": {"reaction": "2 CH4(g) + NH3(g) + SiH4(g) + HBr(g) → SiBrN(CH3)2* + 5 H2(g)", "rev-vdW-DF2": -0.62, "r²SCAN+rVV10": -0.41, "optB88-vdW": -0.69, "RPBE": 1.01, "range": "1.70 eV, 249% of their mean size (0.28 eV without RPBE)", "signs": "differ, but only by RPBE's"}, "in_rev-vdW-DF2": {"bonded": "Si to 2 Mo", "bonds_to_the_slab_Å": {"Si10–Mo(s)": [2.48, 2.6]}, "own_bonds_Å": {"C1–N5": 1.46, "N5–C6": 1.45, "N5–Si10": 1.73, "Si10–Br11": 2.31}, "bader_charge_e": -0.11, "bader_charges_e": {"C1": 0.34, "N5": -1.42, "C6": 0.34, "Si10": 1.23, "Br11": -0.66}, "work_function_eV": {"clean": 4.92, "with_it": 4.64}, "d_band_centre_of_the_bonded_atoms_when_clean_eV": -0.32, "largest_move_of_a_slab_atom_Å": 0.19, "wavenumbers_cm-1": "34 41 50 82 85 114 153 171 199 205 270 285 380 421 650 959 1043 1067 1111 1153 1249 1386 1409 1413 1430 1434 1454 2854 2866 2925 2943 2999 3037", "poses_and_their_eV_above_it_on_the_structures_mesh": [["N to 1 Si; Si to 1 Mo and 2 Si", 0.0], ["Si to 2 Mo", 0.0], ["N to 1 Mo; Si to 2 Mo and 1 Si", 0.13], ["N to 1 Mo; Si to 1 Mo and 2 Si", 0.2]], "structure_Å": "C1 0.00 0.00 3.44; H2 0.56 -0.94 3.50; H3 -1.04 -0.22 3.13; H4 -0.04 0.44 4.45; N5 0.63 0.92 2.51; C6 -0.03 2.21 2.46; H7 -0.04 2.67 3.46; H8 0.50 2.89 1.78; H9 -1.08 2.13 2.11; Si10 1.69 0.39 1.25; Br11 3.10 -1.04 2.39; Mo(s) 2.47 1.50 -0.83; Mo(s) 0.58 -0.55 -0.91"}, "run_times": ["a search for a fragment's poses with the learned potential PET-MAD (65 atoms): 554 s on 16 vCPUs (AMD EPYC).", "relaxations with a learned potential, and not DFT (65 atoms): 31 s on one shared H100.", "rev-vdW-DF2 relaxation of a slab, 6 runs (54 to 65 atoms): 20 to 191 s each on 16 vCPUs (AMD EPYC, Intel Xeon).", "rev-vdW-DF2 single point on a slab, with a search for lower electronic states, 4 runs (54 to 65 atoms): 17 to 355 s each on 16 vCPUs (AMD EPYC, Intel Xeon).", "r²SCAN+rVV10 single point on a slab, with a search for lower electronic states, 2 runs (54 to 65 atoms): 51 to 193 s each on 16 vCPUs (AMD EPYC, Intel Xeon).", "optB88-vdW single point on a slab, with a search for lower electronic states, 2 runs (54 to 65 atoms): 28 to 41 s each on 16 vCPUs (AMD EPYC, Intel Xeon).", "RPBE single point on a slab, with a search for lower electronic states, 2 runs (54 to 65 atoms): 28 to 41 s each on 16 vCPUs (AMD EPYC, Intel Xeon).", "rev-vdW-DF2 force constants of an adsorbate by finite differences in the DFT code, 2 runs (65 atoms): 387 to 477 s each on 16 vCPUs (AMD EPYC)."]}